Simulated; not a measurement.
{"formula": "Li2Mn3F8", "space_group": "P-1", "property": "refractive index and optical absorption", "method": {"name": "r²SCAN+U by independent particles, moved to HSE06's gap, without excitons, local fields, phonons or spin–orbit coupling", "program": "dft", "known_error": "We have no test on magnets, and in our tests on 54 other crystals with direct gaps over 1.2 eV, it missed the refractive index measured below the gap by 3% on average."}, "notes": ["In a magnet one shift for all transitions is crude, and those within an ion's own shell, which colour many such crystals, are missing.", "The onsets share the error of HSE06's gap. We have no test on such salts of divalent manganese, and in our tests on ten ionic halides without moments, to which it gave 4 to 6 eV, HSE06 was 1.1 to 2.6 eV narrower than the measured band gap.", "The remaining notes are on the crystal's structure and ground state.", "In our tests on five chlorides and bromides, the gap in r²SCAN with a U was up to 1.5 eV too narrow. We have tested no fluoride, whose gap may be several eV too narrow.", "r²SCAN+U can choose the wrong magnetic order, or give one to a crystal that really has none."], "caution": "The crystal's structure or ground state is in some doubt; see the notes after the results.", "values": {"refractive_index_at_long_wavelengths": 1.47, "electronic_permittivity": 2.17, "refractive_index_at_589_nm": 1.48, "refractive_index_at_589_nm_by_polarisation": {"at 53° from c": 1.48, "at 39° from c": 1.48, "at 23° from a": 1.49}, "birefringence_at_long_wavelengths": 0.01, "birefringence_at_589_nm": 0.011, "abbe_number": 75, "onset_of_direct_absorption_at_1_per_μm_eV": 6.16, "onset_above_band_gap_eV": 1.14, "onset_of_direct_absorption_at_10_per_μm_eV": 8.04, "direct_absorption_at_589_nm_per_μm": 0, "efficiency_of_an_ideal_solar_cell_0.5_μm_thick_by_direct_absorption_percent": 0.0}, "structure": {"cell": {"a": 5.308, "b": 5.841, "c": 5.927, "alpha": 72.05, "beta": 89.86, "gamma": 61.77}, "sites": [["Li", "2i", 0.4618, 0.0856, 0.2576], ["Mn", "1a", 0, 0, 0], ["Mn", "2i", 0.2291, 0.532, 0.6534], ["F", "2i", 0.2208, 0.2309, 0.9532], ["F", "2i", 0.2242, 0.257, 0.4661], ["F", "2i", 0.2901, 0.7678, 0.8164], ["F", "2i", 0.3135, 0.7516, 0.3236]], "relaxed_in": "r²SCAN+U (U = 1.7 eV on Mn)", "starting_structure": "a calculated one from the Materials Project"}, "ground_state": {"method": "r²SCAN+U", "program": "dft", "energy_above_hull_meV_per_atom": 22, "magnetic_order": "ferrimagnetic"}, "notes_on_the_results": {"notes": ["Every transition is moved up by 1.16 eV, which makes the least direct gap 5.35 eV, as in HSE06. The band gap in HSE06 is 5.02 eV, and without a phonon or the flip of a spin nothing is absorbed between the two.", "The transition across r²SCAN+U's least direct gap, at Γ, is forbidden or nearly so: its Kane energy 2|p|²/m is under 0.01 eV. The first transition at that point whose mean Kane energy is 1 eV or more lies 2.87 eV higher.", "Direct absorption that is under 1 per μm, but can still matter in a thick piece, begins at the least direct gap of 5.35 eV.", "Some polarisation reaches 1 per μm at 6.04 eV, and at 6.45 eV all of them do, a spread of 0.42 eV. The first polarisation lies at 29° from a and the last at 44° from c, 72° apart.", "Up to 12 eV, the mean ε₂, smoothed by 0.1 eV, has a peak of 2.0 at 11.6 eV.", "The remaining notes are on the crystal's structure and ground state.", "Learned potentials relaxed some other structures of this formula and put them higher, and DFT didn't calculate them, so one may still be lower."]}, "run_times": {"this_property": ["HSE06 single point with band energies (13 atoms, 48 k-points, bands at 5 k-points, spin-polarised): 31 s on 16 vCPUs (Intel Xeon).", "r²SCAN+U single point with independent-particle optics (13 atoms, 280 k-points, 140-point k-mesh for the optics, 107 bands, k·p interpolation between the k-points, spin-polarised): 60 s on 16 vCPUs (Intel Xeon).", "r²SCAN+U single point with independent-particle optics (13 atoms, 280 k-points, 1 k-point for the optics, 37 empty bands, spin-polarised): 48 s on 16 vCPUs (Intel Xeon).", "Together these used 37 vCPU-minutes."]}}